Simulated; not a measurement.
{"formula": "Ca3Pt6Al2", "space_group": "Im-3m", "property": "orbital make-up of the electronic states", "method": {"name": "r²SCAN, with Löwdin's projections of the states", "program": "our DFT code", "known_error": "In our tests on 61 crystals, our DFT code and VASP agreed within 0.05 eV on a centre and 1 point on a share nine times in ten, but another choice of orbitals often changes a share by 10 to 60% of itself, and typically moves a centre by 0.1 eV, or by 0.3 for an early metal's d and 0.7 for a metal's p."}, "notes": ["Our DFT code projects the states on free atoms' orbitals, made orthogonal by Löwdin's method, and our own script averages over energy, so counts and shares are approximate.", "The values leave out spin–orbit coupling."], "caution": "The crystal's structure or ground state is in some doubt; see the notes after the results.", "values": {"filled_shells": null, "shares_at_the_fermi_level_percent": null}, "structure": {"cell": {"a": 9.49}, "sites": [["Ca", "12e", 0.3036, 0, 0], ["Pt", "24h", 0, 0.3198, 0.3198], ["Al", "8c", 0.25, 0.25, 0.25]], "relaxed_in": "r²SCAN", "starting_structure": "a calculated one from the Alexandria database"}, "ground_state": {"method": "r²SCAN", "program": "our DFT code", "energy_above_hull_meV_per_atom": 45, "magnetic_order": "ferromagnetic"}, "notes_on_the_results": {"notes": ["A run for this analysis departs from the ground state's: a moment differs by 0.31 μB. So one of the two isn't converged, or they are in different states. For that reason its figures, which follow, don't count as the crystal's values. Filled states per atom, of the shells that this analysis covers, with their centre, and in brackets their mean energies around the 10% and the 90% mark: Pt 5d, 9.2 electrons at −3.30 eV (−5.24 to −1.52); Al 3p, 2.3 electrons at −3.85 eV (−6.42 to −0.84). Energies are from the Fermi level, and states are counted down to −12 eV, or −17 for Al 3p. A shell may have gaps between its marks, and a little weight in a distant band can pull either one far out.", "A run for this analysis departs from the ground state's: a moment differs by 0.31 μB. So one of the two isn't converged, or they are in different states. For that reason its figures, which follow, don't count as the crystal's values. States at the Fermi level, per eV and per atom of each element: Ca 3d 0.249, Pt 5d 0.183 and Al 3p 0.362. So the states there are 20% Ca 3d, 29% Pt 5d, 19% Al 3p and 33% in other orbitals. The d shell of Ca is wide enough to take in part of its neighbours' states, so its share can be too high. All the states, of both spins, per eV and atom: 0.347 at the Fermi level. Below it they average 0.358 over 0.3 eV and 0.469 over 1.5 eV, and above it 0.374 and 0.371. Within 1.5 eV of the Fermi level, and averaged over about 0.1 eV, that density is highest (1.53) at the lower end of that range. It is lowest (0.20) at +1.15 eV.", "The remaining notes are on the crystal's structure and ground state.", "DFT often gives a metal weak moments that the real one lacks, so this one's may not be real."]}, "run_times": {"this_property": ["Our DFT code, r²SCAN single point with density of states, 4 runs (22 atoms, 10×10×10 k-mesh for the density of states, spin-polarised): from 2.0 min (6×6×6 k-mesh) to 3.4 min (8×8×8 k-mesh) on 16 vCPUs (Intel Xeon), summing to 9.5 min.", "Of these, the runs added for the analysis of the shells (methods run: r²SCAN) used 66 vCPU-minutes.", "Of these, the runs added for the analysis of the Fermi level (methods run: r²SCAN) used 85 vCPU-minutes.", "A calculation may also rest on runs that weren't added for it."]}}